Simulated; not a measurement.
{"formula": "MoO3", "space_group": "Pnma", "property": "point defect", "of": {"defect": "Cr on Mo's site"}, "method": {"name": "r²SCAN+rVV10 supercell at one k-point, searched from several starting structures in PBEsol, corrected for its size, and set against HSE06's band edges", "program": "VASP 6.6.1, with our DFT code for the band edges and the permittivity, and pydefect 0.10.1 for the correction", "known_error": "Twenty-nine levels of Ti to Cu, nearly all in tetrahedral semiconductors, were 0.2 eV from measured ones on average, but both in gaps of over 3.5 eV were 0.8 too high; formation energies were 0.5 eV off for Schottky and Frenkel pairs, nearly all in halides, and a like calculation of neutral oxygen vacancies was 0.8 eV off."}, "notes": ["Charges from +2 to −2 were calculated, in a supercell of 128 atoms whose images lie 10.7 Å apart. There, at one mean-value k-point, away from Γ, VASP relaxed 30 defect structures with PBEsol, and then, with r²SCAN+rVV10, the best at each charge that the defect held. A relaxation stops, often at its first step in the second functional, once it is predicted to gain under 4 meV more in the first or 8 meV in the second, and that gain is counted. One that runs out of steps may have up to 50 meV left. The size correction (after Kumagai and Oba) uses a static permittivity of 7 to 29 by axis.", "Where Cr has a partly filled d or f shell, its levels are less sure, since r²SCAN misplaces such a shell.", "The remaining notes are on the crystal's structure and ground state.", "A real form can lie above another if it is made at high pressure or temperature. DFT can also misrank two forms, as r²SCAN puts rutile above anatase, and hcp Co above bcc.", "The gap in r²SCAN+rVV10 is typically 20 to 30% too narrow, by our tests."], "caution": "Some of these results are doubtful; see the notes after them.", "structure": {"cell": {"a": 13.767, "b": 3.677, "c": 3.906}, "sites": [["Mo", "4c", 0.105, 0.25, 0.0779], ["O", "4c", 0.0889, 0.25, 0.5206], ["O", "4c", 0.2256, 0.25, 0.0345], ["O", "4c", 0.4338, 0.25, 0.4999]], "relaxed_in": "r²SCAN+rVV10", "starting_structure": "a measured one from the Crystallography Open Database"}, "values": {"host_band_gap_eV": 3.27, "stable_charges": [2, 0, -1], "transition_levels": [{"charges": "+2/0", "above_valence_band_eV": 0.61, "below_conduction_band_eV": 2.66}, {"charges": "0/-1", "above_valence_band_eV": 2.37, "below_conduction_band_eV": 0.9}], "formation_energy_with_fermi_level_at_valence_band_top_eV": {"+2": 0.21, "+1": 0.98, "0": 1.44, "-1": 3.81, "-2": 7.26}, "formation_energy_with_fermi_level_in_mid_gap_eV": 1.44, "growth_for_these_energies": {"chemical_potentials_from_elements_at_0_K_eV": {"Cr": -5.12, "Mo": -5.86}, "in_equilibrium_with": ["solid Mo₉O₂₆ from the Materials Project", "solid CrO₂ from the Materials Project"]}, "unpaired_electrons": {"+2": 0, "0": 0, "-1": 1}, "capture_of_a_carrier": {"charge_before": -1, "captures": "hole", "zero_phonon_line_eV": 2.37, "relaxation_energy_eV": 0.87, "mean_phonon_energy_meV": 76, "huang_rhys_factor": 11.5, "classical_barrier_to_nonradiative_capture_eV": 0.64, "emission_peak_if_radiative_eV": 1.49, "emission_width_at_300_K_eV": 0.64}}, "ground_state": {"method": "r²SCAN+rVV10", "program": "our DFT code", "energy_above_hull_meV_per_atom": 24, "magnetic_order": "none"}, "notes_on_the_results": {"notes": ["Aligned by the mean electrostatic potential, HSE06's valence-band top lies 0.65 eV below r²SCAN+rVV10's, and its conduction-band bottom 0.31 eV above r²SCAN+rVV10's, whose gap is 2.32 eV with the supercell's settings. Unless it is said below, a deep level stays put while those edges move, so its depth changes by that edge's shift.", "With r²SCAN+rVV10, VASP also ran the states that are stable or nearly so in a larger supercell, of 256 atoms whose images lie 15.6 Å apart, but not every run there finished and came to rest. So they all keep the first cell's energies.", "The level (+2/0) takes more than one electron at once (negative U), and there the charge +1 lies 0.16 eV higher.", "At a charge of 0, it has 4 O at 1.55 to 1.86 Å, where Mo had 4 O at 1.67 to 1.94 Å. At a charge of −1, with one unpaired electron and 71% of the atoms' spin on one Cr, it has 4 O at 1.56 to 1.92 Å, where Mo had 4 O at 1.67 to 1.94 Å. At a charge of +2, it has 5 O at 1.60 to 1.90 Å, where Mo had 4 O at 1.67 to 1.94 Å (of which 1 O is now 2.10 Å away), and lies 0.7 Å off the site, and one O atom has moved 1.1 Å off its site.", "By these energies the crystal can't form from O₂ at 1000 K and 1 bar (−1.10 eV for O), so the growth that needs the least of that gas is taken, whether or not it is the best.", "At a charge of −1 the defect can capture a hole from the valence-band top, which frees 2.37 eV. The atoms then move, by 2.4 amu^½ Å in mass-weighted distance, and give 0.87 eV to phonons, so the emission peaks at 1.49 eV. Of that relaxation, 0.21 eV is the correction for the cell's size, mostly for the ions' polarisation beyond it. The motion and its forces are only those within the cell. By the forces that set off that motion, the phonons' mean energy is 76 meV, and so the Huang–Rhys factor is 11. That makes the band 0.61 eV wide at half its height in the cold, and 0.64 eV at 300 K. The two states' parabolas cross 0.64 eV up, which is the classical barrier to capture without light. Any error in HSE06's gap passes into these energies. Stiff modes rule the phonons' mean energy, so the Huang–Rhys factor is a lower bound. This isn't the light of a transition within Cr's own d or f shells, which wasn't calculated. In our tests in GaN, this method's emission peaks were 0.15 to 0.9 eV too low.", "The level (+2/0) lies inside r²SCAN's own valence band, and would leave the gap if it moved with that edge to HSE06's. An electron that might trap itself beside it wasn't sought. This Cr has no valence electron left to give once the defect's charge is 0, so at +2 the further holes are on the host's atoms, some of which may have formed a new bond. Only the nearest neighbours are listed, so longer bonds may be left out. In such a compound of Mo, HSE06's gap may be too wide as well as too narrow, and the levels' depths err with it. The edges' error also passes into the formation energies of charged states, and of those with a shallow or localised carrier.", "The remaining notes are on the crystal's structure and ground state.", "The crystal lies 24 meV per atom above another structure of this formula, in space group P2_1/c."]}, "run_times": {"this_property": ["Our DFT code, r²SCAN single point, 2 runs (16 atoms): 12 s (50 k-points) and 14 s (196 k-points) on 4 vCPUs (Intel Xeon).", "Our DFT code, r²SCAN single point with band energies, 3 runs (16 atoms): from 7 s (50 k-points, bands at 8 k-points) to 12 s (120 k-points, bands at 4 k-points) on 4 vCPUs, summing to 29 s.", "Our DFT code, HSE06 single point with band energies (16 atoms, 50 k-points, bands at 5 k-points): 41 s on 16 vCPUs (AMD EPYC).", "Our DFT code, r²SCAN DFPT Γ-point phonons, permittivity and Born charges with their ground state (16 atoms, 50 k-points, further k-points of its own for the field's response): 2.6 min on 4 vCPUs (Intel Xeon Platinum 8488C).", "pydefect, finite-size charge corrections, 42 runs: 2 to 18 s each on 4 vCPUs, summing to 3.1 min.", "Its runs, timed or not, include those on the perfect crystal, and any on an element, but not those behind its hull of competing phases."]}}